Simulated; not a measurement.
{"molecule": "Rh(O2CH)2", "what": "How bis(formato)rhodium ionises, takes up an electron and breaks into ions, in the gas", "formula": "C2H2O4Rh", "ligands": {"O2CH": "formato"}, "about": "Each species is calculated as one molecule in vacuum, in its lowest form found. Molecules are chosen to fill series, and some have never been made.", "series": ["The ions of M(O2CH)2, in the gas", "The ions of RhX2, in the gas", "The ions of Rh(O2CH)ₙ, in the gas", "Ions by the loss of O2CH from M(O2CH)2, in the gas", "Ions by the loss of X from RhX2, in the gas", "Ions by the loss of O2CH from Rh(O2CH)ₙ, in the gas"], "method": {"program": "PySCF 2.15.1, with density fitting. Our own code converges most of its orbitals, by direct minimisation, moves the atoms, and does some of its sums in a faster order.", "structures": "Relaxed in ωB97X-D3(BJ) and def2-TZVP (def2-SVP on C and H past 12 atoms), with core potentials beyond Kr, and with diffuse s and p functions for an anion. Differences of its forces gave the harmonic vibrations. Hirshfeld's charges and spins rest on spherical, spin-restricted Hartree–Fock atoms in their ground configurations, with fractional fillings.", "search": "A neutral's shapes, conformers and spins were searched with the learned potential OrbMol-v2, and then with DFT. Each ion was relaxed in its likely spins, first in def2-SVP, from the neutral's structure, from forms that the potential proposed and, with up to 8 atoms, from stretched and bent ones. It's the lowest form that any start reached, even if its bonds changed. Other isomers weren't searched for, and may lie lower.", "energies": "Differences of single points on those structures, with all electrons and scalar relativity (X2C), in x2c-TZVPPall with diffuse s, p and d functions (on H, x2c-TZVPall with a diffuse s). Each electronic state is the lowest found in ωB97X-D3(BJ), and the other methods start from it. Open shells are unrestricted, and so is a singlet where that was found to lower it. The main method is ωB97M-V, whose VV10 term is added after convergence, and B2GP-PLYP is a double hybrid. Each species has the spin that is lowest in ωB97M-V, unless all three other functionals put another lower. PBE0, and r²SCAN more so, tend to spread a hole or an extra electron too widely, which makes such ions too stable. An anion counts only if it holds its electron, in ωB97M-V and at its own structure, since the energy of one that doesn't depends on the basis.", "CCSD(T)": "On BHandHLYP's determinant of the same state, in x2c-QZVPPall with diffuse s to f functions (on H, x2c-TZVPPall with diffuse s and p). The empty orbitals are cut to the natural ones with fillings over about 10⁻⁴, and MP2 adds the rest. The valence is correlated, with the outer core of groups 1 to 12 and the filled d shell of groups 13 and 14. It isn't extrapolated to a complete basis.", "shared_terms": "Every method's value includes the same spin–orbit shift, from two-component X2C with Boettger's screening, in a split-valence basis, with 30% exact and 70% non-collinear Slater exchange, whose spin part is scaled where a transition metal's spin would otherwise change. In tests that scaling itself lowered a state by up to 0.14 eV (2% of an ionisation energy), and which states had it isn't recorded. The shift can also miss much of a degenerate level's lowering, which matters most in small radicals of heavy metals. Adiabatic values and thresholds are for 0 K, with the same unscaled zero-point energies. Vertical ones have none. An affinity is positive where the anion lies below the neutral.", "neutrals_whose_search_was_refined_in_PBE0-D3(BJ)_in_dft": ["O2CH"]}, "checks_against_measurements": ["On 24 measured vertical ionisation energies of transition metals' compounds (d⁰ and d¹⁰ halides and oxides, metallocenes and two carbonyls), ωB97M-V is off by a mean of 0.22 eV (2.3%), which passes the limit of 5% that was set beforehand, as do its trends. It had no case like this one, so this counts as unchecked.", "On 23 measured adiabatic ionisation energies of transition metals' compounds (small oxides, carbonyls, Cp compounds and three monofluorides), ωB97M-V is off by a mean of 0.22 eV (2.9%), which passes the limit of 5% that was set beforehand, as do its trends. It had no case like this one, so this counts as unchecked.", "On 36 measured adiabatic electron affinities of transition metals' compounds (mostly oxides and carbonyls, with only two halides), ωB97M-V is off by a mean of 0.20 eV (9.8%), which passes the limit of 12% that was set beforehand, as do its trends. It had no case like this one, so this counts as unchecked.", "On 14 measured vertical detachment energies (two thirds of them of metal halides' closed-shell anions), ωB97M-V is off by a mean of 0.13 eV (2.7%), but that is too few to judge. It gave no value for 1 more. Its mean signed error is -2.0%, and its largest is 0.22 eV. Its differences between related molecules are 17% off, and 5 of the 5 that are clearly not zero have the right sign. The other methods' mean errors are PBE0-D3(BJ) 11.1% on 14, r²SCAN-D4 15.0% on 14, B2GP-PLYP-D3(BJ) 5.4% on 14, CCSD(T) 1.2% on 14.", "On 16 measured thresholds of dissociative ionisation (of halomethanes, three hydrides and three carbonyls), ωB97M-V is off by a mean of 0.25 eV (2.1%), which passes the limit of 3% that was set beforehand, as do its trends. It had no case like this one, so this counts as unchecked.", "Vertical affinities and the other thresholds have no check of their own."], "check_of_the_search": "120 of these molecules, of up to 25 atoms, were drawn at random and calculated again from other starts, with twice the search. Of 63 main-group ones, 59 kept their ionisation energies and adiabatic affinity within 0.05 eV (about 0.5% of an ionisation energy), and in 1 a value changed by over 0.2 eV or only one search found the ion. Of 57 with a transition metal, 54 kept their ionisation energies and adiabatic affinity within 0.05 eV (about 0.5% of an ionisation energy), and in none a value changed by over 0.2 eV or only one search found the ion.", "check_in_a_second_code": "Psi4 1.11 repeated ωB97M-V's single points for 56 small molecules drawn at random, from its own first guess and with no search for the electronic state. Of 99 adiabatic ionisation energies and affinities, 88 agree within 0.02 eV (about 0.2% of an ionisation energy, or 1% of an affinity), and 9 differ by over 0.1 eV. In 8 of those Psi4's total energies are the higher, as they would be if it stopped in a higher state. The median difference is 0.3 meV. ", "doubts": ["Some of these results are doubtful; see the notes after them."], "ionisation": {"vertical_ionisation_energy": {"eV": {"ωB97M-V": 9.58, "PBE0-D3(BJ)": 9.28, "r²SCAN-D4": 8.96, "B2GP-PLYP-D3(BJ)": 9.38, "CCSD(T)": 9.41}, "agreement": "They agree on its sign, and span 0.62 eV (6% of ωB97M-V's).", "of_which_eV": {"spin–orbit": 0.03}}, "adiabatic_ionisation_energy": {"eV": {"ωB97M-V": 9.33, "PBE0-D3(BJ)": 9.23, "r²SCAN-D4": 9.0, "B2GP-PLYP-D3(BJ)": 9.2, "CCSD(T)": 9.21}, "agreement": "They agree on its sign, and span 0.33 eV (4% of ωB97M-V's).", "of_which_eV": {"zero-point": 0.02, "spin–orbit": 0.04}}, "the_ion's_relaxation_from_the_neutral's_structure_in_ωB97M-V_eV": -0.29, "the_orbital_that_is_emptied_in_ωB97M-V": {"percent_on": {"Rh 4d": 84, "O 2p": 15}, "rms_radius_Å": 1.2, "without_that_electron_it_is_a": "triplet"}}, "attachment": {"vertical_electron_affinity": {"eV": {"ωB97M-V": 1.83, "PBE0-D3(BJ)": 1.73, "r²SCAN-D4": 1.75, "B2GP-PLYP-D3(BJ)": 1.97, "CCSD(T)": 1.98}, "agreement": "They agree on its sign, and span 0.25 eV (14% of ωB97M-V's).", "of_which_eV": {"spin–orbit": -0.06}}, "adiabatic_electron_affinity": {"eV": {"ωB97M-V": 2.01, "PBE0-D3(BJ)": 1.84, "r²SCAN-D4": 1.81, "B2GP-PLYP-D3(BJ)": 2.04, "CCSD(T)": 2.05}, "agreement": "They agree on its sign, and span 0.24 eV (12% of ωB97M-V's).", "of_which_eV": {"zero-point": 0.06, "spin–orbit": -0.04}}, "anion's_vertical_detachment_energy": {"eV": {"ωB97M-V": 2.21, "PBE0-D3(BJ)": 2.06, "r²SCAN-D4": 2.01, "B2GP-PLYP-D3(BJ)": 2.28, "CCSD(T)": 2.31}, "agreement": "They agree on its sign, and span 0.30 eV (14% of ωB97M-V's).", "of_which_eV": {"spin–orbit": -0.03}}, "the_ion's_relaxation_from_the_neutral's_structure_in_ωB97M-V_eV": -0.1, "the_extra_electron's_orbital_in_the_relaxed_anion_in_ωB97M-V": {"percent_on": {"Rh 4d": 82, "Rh 5s": 14}, "rms_radius_Å": 1.3, "without_that_electron_it_is_a": "doublet"}}, "breaking": {"a_threshold_is": "The least energy that an electron has to bring, for two parts at rest in their lowest forms. An ion can appear later than that, since no barrier or rate of breaking is calculated, and attachment happens only at the molecule's resonances, which aren't calculated either. A negative threshold means that the step gives out energy. To break a bond into neutrals or an ion pair, an electron usually has to excite the molecule first, which can take several eV more than the energy given. Only the breaks that are listed were calculated, and another, such as one within a ligand or the loss of H2 or HX, may need less.", "breaks": [{"parts": [{"species": "Rh(O2CH)", "name": "(formato)rhodium", "spins": {"Rh(O2CH)": "triplet", "Rh(O2CH)⁺": "doublet", "Rh(O2CH)⁻": "quartet"}, "in_ωB97M-V_eV": {"adiabatic ionisation energy": 8.37, "adiabatic electron affinity": 0.91}}, {"species": "O2CH", "name": "the neutral radical of the formato ligand", "spins": {"O2CH": "doublet", "O2CH⁺": "singlet", "O2CH⁻": "singlet"}, "in_ωB97M-V_eV": {"adiabatic ionisation energy, to O2CH⁺ (rearranged)": 7.45, "adiabatic electron affinity": 3.5}, "notes": ["O2CH⁺ has 1 stretched or broken C–H bond (1.91 Å) and 1 new O–H contact at a bonding distance (0.99 Å).", "In the search's def2-SVP, the lowest form with the neutral's bonds is a triplet 4.2 eV higher, which may not be a minimum."]}], "thresholds": [{"bond dissociation energy at 0 K": "Rh(O2CH)2 → Rh(O2CH) + O2CH", "eV": {"ωB97M-V": 3.94, "PBE0-D3(BJ)": 3.84, "r²SCAN-D4": 3.95, "B2GP-PLYP-D3(BJ)": 4.02, "CCSD(T)": 4.23}, "agreement": "They agree on its sign, and span 0.39 eV (10% of ωB97M-V's).", "of_which_eV": {"zero-point": -0.21, "spin–orbit": 0.02}}, {"dissociative ionisation": "e⁻ + Rh(O2CH)2 → Rh(O2CH)⁺ + O2CH + 2 e⁻", "eV": {"ωB97M-V": 12.32, "PBE0-D3(BJ)": 12.18, "r²SCAN-D4": 12.19, "B2GP-PLYP-D3(BJ)": 12.45, "CCSD(T)": 12.52}, "agreement": "They agree on its sign, and span 0.34 eV (3% of ωB97M-V's).", "of_which_eV": {"zero-point": -0.19, "spin–orbit": 0.01}, "dissociation_energy_of_Rh(O2CH)2⁺_into_these_in_ωB97M-V_eV": 2.99}, {"dissociative ionisation": "e⁻ + Rh(O2CH)2 → Rh(O2CH) + O2CH⁺ (rearranged) + 2 e⁻", "eV": {"ωB97M-V": 11.39, "PBE0-D3(BJ)": 11.49, "r²SCAN-D4": 11.76, "B2GP-PLYP-D3(BJ)": 11.38, "CCSD(T)": 11.65}, "agreement": "They agree on its sign, and span 0.38 eV (3% of ωB97M-V's).", "of_which_eV": {"zero-point": -0.11, "spin–orbit": 0.02}, "dissociation_energy_of_Rh(O2CH)2⁺_into_these_in_ωB97M-V_eV": 2.06}, {"dissociative attachment": "e⁻ + Rh(O2CH)2 → Rh(O2CH)⁻ + O2CH", "eV": {"ωB97M-V": 3.04, "PBE0-D3(BJ)": 2.75, "r²SCAN-D4": 2.78, "B2GP-PLYP-D3(BJ)": 2.95, "CCSD(T)": 3.13}, "agreement": "They agree on its sign, and span 0.38 eV (12% of ωB97M-V's).", "of_which_eV": {"zero-point": -0.23, "spin–orbit": 0.02}, "dissociation_energy_of_Rh(O2CH)2⁻_into_these_in_ωB97M-V_eV": 5.05}, {"dissociative attachment": "e⁻ + Rh(O2CH)2 → Rh(O2CH) + O2CH⁻", "eV": {"ωB97M-V": 0.45, "PBE0-D3(BJ)": 0.5, "r²SCAN-D4": 0.75, "B2GP-PLYP-D3(BJ)": 0.41, "CCSD(T)": 0.65}, "agreement": "They agree on its sign, and span 0.34 eV (76% of ωB97M-V's).", "of_which_eV": {"zero-point": -0.15, "spin–orbit": 0.02}, "dissociation_energy_of_Rh(O2CH)2⁻_into_these_in_ωB97M-V_eV": 2.46}, {"ion pair": "e⁻ + Rh(O2CH)2 → Rh(O2CH)⁺ + O2CH⁻ + e⁻", "eV": {"ωB97M-V": 8.82, "PBE0-D3(BJ)": 8.85, "r²SCAN-D4": 8.98, "B2GP-PLYP-D3(BJ)": 8.84, "CCSD(T)": 8.95}, "agreement": "They agree on its sign, and span 0.16 eV (2% of ωB97M-V's).", "of_which_eV": {"zero-point": -0.13, "spin–orbit": 0.01}}]}], "notes": ["In ωB97M-V the lowest dissociative ionisation here is e⁻ + Rh(O2CH)2 → Rh(O2CH) + O2CH⁺ (rearranged) + 2 e⁻, at 11.39 eV. It's the lowest in the other methods too.", "Of the thresholds given, the lowest whose ion keeps its own bonds is e⁻ + Rh(O2CH)2 → Rh(O2CH)⁺ + O2CH + 2 e⁻, at 12.32 eV.", "In ωB97M-V the lowest dissociative attachment here is e⁻ + Rh(O2CH)2 → Rh(O2CH) + O2CH⁻, at 0.45 eV. It's the lowest in the other methods too."]}, "structures": [{"species": "Rh(O2CH)2", "spin": "doublet", "⟨S²⟩_in_ωB97M-V": 0.75, "spins_relaxed": ["doublet", "quartet"], "starts_relaxed": {"by the learned potential": 38, "by DFT": 2}, "in_ωB97X-D3(BJ)": {"parts": [{"part": "Rh", "count": 1, "Hirshfeld_charge_e": 0.57, "Hirshfeld_spin": 0.97}, {"part": "O2CH", "count": 2, "distances_Å": {"Rh–O": [2.078, 2.078]}, "Hirshfeld_charge_e": -0.29, "Hirshfeld_spin": 0.02}], "angles_degrees": {"O–Rh–O": [63, 117, 180]}, "zero_point_energy_eV": 1.334, "atoms_Å": "Rh 0.000 0.000 0.000; O 1.366 -0.206 -1.552; C 1.315 -1.461 -1.412; O 0.559 -1.933 -0.517; H 1.912 -2.122 -2.050; O -0.560 1.933 0.515; C -1.316 1.460 1.411; O -1.368 0.206 1.550; H -1.912 2.122 2.051"}}, {"species": "Rh(O2CH)2⁺", "spin": "singlet", "spins_relaxed": ["singlet", "triplet", "quintet"], "electronic_energies_of_other_low_spins_over_this_one_eV": {"triplet": {"ωB97M-V": 0.05, "PBE0-D3(BJ)": -0.14, "r²SCAN-D4": -0.16, "B2GP-PLYP-D3(BJ)": 0.01}}, "starts_relaxed": {"by the learned potential": 48, "by DFT": 5}, "in_ωB97X-D3(BJ)": {"parts": [{"part": "Rh", "count": 1, "Hirshfeld_charge_e": 0.87}, {"part": "O2CH", "count": 2, "distances_Å": {"Rh–O": [1.934, 2.031]}, "Hirshfeld_charge_e": 0.06}], "angles_degrees": {"O–Rh–O": [65, 93, 105, 167]}, "zero_point_energy_eV": 1.355, "atoms_Å": "Rh 0.000 0.000 0.000; O 1.262 -0.147 -1.585; C 2.128 -0.628 -0.810; O 1.743 -0.728 0.418; H 3.125 -0.952 -1.117; O 0.412 1.699 0.827; C -0.335 1.434 1.846; O -0.897 0.311 1.795; H -0.454 2.152 2.661"}}, {"species": "Rh(O2CH)2⁻", "spin": "singlet", "spins_relaxed": ["singlet", "triplet"], "electronic_energies_of_other_low_spins_over_this_one_eV": {"triplet": {"ωB97M-V": 0.2, "PBE0-D3(BJ)": 0.1, "r²SCAN-D4": 0.17, "B2GP-PLYP-D3(BJ)": 0.14}}, "starts_relaxed": {"by the learned potential": 44, "by DFT": 5}, "in_ωB97X-D3(BJ)": {"parts": [{"part": "Rh", "count": 1, "Hirshfeld_charge_e": 0.07}, {"part": "O2CH", "count": 2, "distances_Å": {"Rh–O": [2.179, 2.179]}, "Hirshfeld_charge_e": -0.54}], "angles_degrees": {"O–Rh–O": [61, 119, 180]}, "zero_point_energy_eV": 1.269, "atoms_Å": "Rh 0.000 0.000 0.000; O 1.414 -0.269 -1.636; C 1.335 -1.510 -1.459; O 0.605 -2.014 -0.569; H 1.930 -2.183 -2.107; O -0.607 2.014 0.567; C -1.336 1.510 1.458; O -1.411 0.269 1.638; H -1.931 2.183 2.106"}}], "notes_on_the_results": {"doubts": ["The methods disagree on the spin of Rh(O2CH)2⁺: the triplet is lower in PBE0-D3(BJ) and r²SCAN-D4, by up to 0.16 eV. The relaxed Rh(O2CH)2⁺ is taken as the singlet in every method.", "The doublet of Rh(O2CH)⁻ lies too close to its quartet to be sure of its spin."]}, "run_times": ["search over shapes, conformers and spins, with the learned potential OrbMol-v2, 2 runs (5 to 9 atoms): 22 to 32 s each on 4 vCPUs (AMD EPYC).", "ωB97X-D3(BJ) relaxations of a neutral species, with its vibrations, and its single points in four functionals and with spin–orbit coupling, and its ions at that structure, its Hartree–Fock orbitals and its dipole in small fields, in PySCF (9 atoms): 1,352 s on 8 vCPUs (Intel Xeon).", "CCSD(T) in a quadruple-zeta basis, in PySCF, 6 runs (9 atoms): 558 to 3,990 s each on 32 vCPUs (AMD EPYC, Intel Xeon).", "search over the ions' shapes, conformers and spins, with the learned potential OrbMol-v2, 3 runs (4 to 9 atoms): 26 to 103 s each on 4 vCPUs (AMD EPYC).", "ωB97X-D3(BJ) relaxations of a cation, with its vibrations, and its single points in four functionals and with spin–orbit coupling, in PySCF (9 atoms): 1,255 s on 8 vCPUs (AMD EPYC).", "ωB97X-D3(BJ) relaxations of an anion, with its vibrations, and its single points in four functionals and with spin–orbit coupling, in PySCF (9 atoms): 1,186 s on 8 vCPUs (AMD EPYC).", "ωB97X-D3(BJ) relaxations of a neutral species, with its vibrations, and its single points in four functionals and with spin–orbit coupling, and its ions at that structure, its Hartree–Fock orbitals and its dipole in small fields, in PySCF, 2 runs (4 to 5 atoms): 156 to 1,017 s each on 4 vCPUs (AMD EPYC).", "CCSD(T) in a quadruple-zeta basis, in PySCF, 6 runs (5 atoms): 250 to 1,060 s each on 16 vCPUs (AMD EPYC).", "ωB97X-D3(BJ) relaxations of a cation, with its vibrations, and its single points in four functionals and with spin–orbit coupling, in PySCF, 2 runs (4 to 5 atoms): 100 to 561 s each on 4 vCPUs (AMD EPYC).", "ωB97X-D3(BJ) relaxations of an anion, with its vibrations, and its single points in four functionals and with spin–orbit coupling, in PySCF, 2 runs (4 to 5 atoms): 104 to 785 s each on 4 vCPUs (AMD EPYC).", "CCSD(T) in a quadruple-zeta basis, in PySCF, 3 runs (4 atoms): 13 to 82 s each on 4 vCPUs (AMD EPYC).", "a repeat of two charges' ωB97M-V single points, for the orbital between them, in PySCF (9 atoms): 166 s on 8 vCPUs (AMD EPYC)."]}